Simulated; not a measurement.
{"formula": "Ti5BSb3", "space_group": "P6_3/mcm", "property": "orbital make-up of the electronic states", "method": {"name": "r²SCAN, with Löwdin's projections of the states", "program": "our DFT code", "known_error": "In our tests on 61 crystals, our DFT code and VASP agreed within 0.05 eV on a centre and 1 point on a share nine times in ten, but another choice of orbitals often changes a share by 10 to 60% of itself, and typically moves a centre by 0.1 eV, or by 0.3 for an early metal's d and 0.7 for a metal's p."}, "notes": ["Our DFT code projects the states on free atoms' orbitals, made orthogonal by Löwdin's method, and our own script averages over energy, so counts and shares are approximate.", "A shell's centre is the mean energy of the middle 80% of its filled states, over all its element's atoms, and its marks are the means around their 10% and 90% points. Its count includes its share of the bonds, so a formally empty shell has one too.", "Energies are from the Fermi level, and states are counted down to −17 eV. A shell may have gaps between its marks, so its centre is a mean and needn't be a level. Weight in a distant band can pull a mark far out, and the centre too.", "Densities of states are of both spins, and are converged to about 5%, except beside narrow peaks and in dips. Those at the Fermi level are averaged over about 0.1 eV, so beside a steep edge they take in its tail.", "The rest of the states lies in shells that aren't named, such as most elements' outer s, or in no orbital, as between the atoms. Most metals' empty p shells aren't projected on, so their neighbours' counts and shares take in part of that weight.", "These states are calculated without spin–orbit coupling, which would split Sb 5p."], "values": {"filled_shells": {"Ti 3d": {"electrons_per_atom": 3.1, "centre_eV": -2.04, "lower_mark_eV": -5.4, "upper_mark_eV": -0.4}, "B 2p": {"electrons_per_atom": 2.5, "centre_eV": -2.93, "lower_mark_eV": -6.0, "upper_mark_eV": -1.3}, "Sb 5s": {"electrons_per_atom": 1.5, "centre_eV": -10.72, "lower_mark_eV": -12.1, "upper_mark_eV": -7.2}, "Sb 5p": {"electrons_per_atom": 3.7, "centre_eV": -4.2, "lower_mark_eV": -6.5, "upper_mark_eV": -2.2}}, "states_at_the_fermi_level_per_eV_per_atom": 0.37, "mean_states_per_eV_per_atom_in_ranges_from_the_fermi_level": {"−1.5 to 0 eV": 0.58, "−0.3 to 0 eV": 0.41, "0 to 0.3 eV": 0.52, "0 to 1.5 eV": 0.89}, "shares_at_the_fermi_level_percent": {"Ti 3d": 88, "Sb 5p": 3, "B 2p": 3, "the rest": 5}, "states_at_the_fermi_level_per_eV_per_atom_of_its_element": {"Ti 3d": 0.58, "B 2p": 0.092, "Sb 5s": 0.005, "Sb 5p": 0.038}}, "structure": {"cell": {"a": 8.037, "c": 5.403}, "sites": [["Ti", "4d", "1/3", "2/3", 0], ["Ti", "6g", 0.2293, 0, 0.25], ["B", "2b", 0, 0, 0], ["Sb", "6g", 0.6027, 0, 0.25]], "relaxed_in": "r²SCAN", "starting_structure": "a calculated one from the Alexandria database"}, "ground_state": {"method": "r²SCAN", "program": "our DFT code", "energy_above_hull_meV_per_atom": 2, "magnetic_order": "none"}, "notes_on_the_results": {"notes": ["Within 1.5 eV of the Fermi level the density of states, per eV and atom and averaged over about 0.1 eV, is highest (1.27) at +1.25 eV. Within 1.5 eV of the Fermi level it is lowest (0.37) at the Fermi level."]}, "run_times": {"this_property": ["Our DFT code, r²SCAN single point with density of states (18 atoms, 175 k-points, 1,200-point k-mesh for the density of states): 32 s on 16 vCPUs (AMD EPYC)."]}}